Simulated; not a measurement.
{"subject": "A step of wet etching: the Si–C bond of SiF₃–CH₂SiH₃, attacked in water by water, helped by NH₃, with 3 further water molecules", "context": "The cluster is a free molecule that stands for one site of SiC or SiCO, with no lattice to hold it. The etchant is met in ammonia and the SC-1 clean. Clusters and etchants are crossed systematically, so this needn't be a workable etch, and one step's rate isn't a film's etch rate.", "cluster_smiles": "F[Si:1](F)(F)[CH2:2][SiH3]", "etchant_smiles": "[OH2:3].N", "numbered_atoms": "1 is the centre, 2 leaves it, and 3 or an atom like it attacks. Protons on N, O, S and halogens are free to move, so the names are of the starting forms.", "total_charge": 0, "method": {"search": "A learned potential (OrbMol-v2), with a correction for the solvent that we fitted to DFT, searched at random for the complexes, intermediates and saddles, with protons passing directly or by way of the other molecules. It kept only paths on which the named etchant breaks the named bond, though a water may bind the centre too, and which leave the cluster's other bonds whole. So an attack by another of the molecules, on another bond or on a capping group may be faster. Most of that search ran on a quicker network that we taught to copy the potential, which then refined the lowest. All structures are closed shells, so no path by way of radicals, or of the solid's own electrons and holes, was searched.", "structures_and_vibrations": "B3LYP-D4 in PySCF, in a C-PCM continuum of water with SMD's radii (but at least 2 Å for metals), then converged the lowest candidates, followed each saddle downhill to both its ends by relaxations in short steps, and gave the vibrations, by differences of its forces. Its basis is def2-SVP on H to F, and def2-TZVP on heavier atoms without the main groups' f functions, with diffuse functions on N, chalcogens and halogens. Every structure, vibration and energy here is from DFT or beyond. ", "energies": "Final energies are single points by PySCF, in the def2-TZVPD basis with density fitting, in SMD's continuum of water at 25 °C, with SMD18's radii for Br and I and at least 2 Å for each metal. Elements past Kr have def2's scalar-relativistic core potentials, and there is no other relativity, no spin–orbit coupling and no counterpoise correction. The second continuum is C-PCM, with 1.2 times the van der Waals radii (1.32 Å for H, and at least 2.4 Å for metals) and no surface tensions. The values in a vacuum are on the same structures. There most ions with two or more negative charges don't bind their last electrons, which only the basis holds in. CCSD(T) is a composite estimate of its basis limit in a vacuum, with ωB97M-V's solvation energy added: Hartree–Fock in quadruple zeta, MP2's correlation extrapolated from triple and quadruple zeta (both by PySCF), and Psi4's DLPNO-CCSD(T) less its local MP2 in triple zeta, with its normal cut-offs, but for a tight one on pairs and looser ones on triples. The bases are jun-cc-pV(n+d)Z for H, B to F and Al to Cl, cc-pwCVnZ for the d block, and aug-cc-pwCVnZ less its highest diffuse shell for the heavier p block, with core potentials from Cu on. The d block's outer cores and the heavier p block's d shells are correlated, and other cores are frozen. On 14 small reactions of ours, the local approximation was 0.014 eV (0.6% of their mean size) from canonical CCSD(T) on average, and at most 0.04 eV (3%), and bound every complex a little too weakly.", "charges_and_bond_orders": "Charges, Wiberg's bond orders (both in intrinsic atomic orbitals) and frontier levels are ωB97M-V's in SMD. Atoms are numbered by their lines in that point's own structure, and angles are in degrees.", "free_energies": "A free energy adds to each method's energy the zero-point and thermal terms of a rigid rotor and harmonic oscillator, with Grimme's free-rotor entropy for soft modes, at 1 mol/L. Each state is the lowest arrangement that was found for it, with no symmetry number or entropy of conformers, so values are for one bond. Changes of conformer and of hydrogen bonds, the moves of protons away from an intermediate's centre or within the reactants' and products' complexes, and a metal's uptake of water are all taken to be fast.", "barriers_and_rates": "The barrier is the largest rise in free energy along the path, from the separate reactants, their complex, or any intermediate that is reached before that rise's top. B3LYP-D4, with estimated thermal terms, judges which minima off the path are so reached. But where such a minimum seemed deep enough to raise the barrier, and its way in lay within about 30 kJ/mol of that top, ωB97M-V at 25 °C settles it for all methods. Every method's barrier is along the path that is lowest by ωB97M-V, which needn't be its own lowest. Rates are Eyring's, with no tunnelling or recrossing. The continuum is that of pure water at 25 °C at every temperature, which is a rough stand-in for a hot or concentrated bath, and its own entropy is counted in the energy. Bringing molecules together costs a gas's entropy here, so a barrier from the separate reactants probably grows too fast with temperature, by roughly 15 kJ/mol in 100 K, and these rates give no reliable activation energy."}, "known_errors": "These calculations missed their check against measurements, in every method. On 31 measured rates of molecules in water, ωB97M-V's barriers are 13 kJ/mol (17%) off on average, which is over a hundredfold in rate. It orders 49 of 53 clearly different pairs of molecules' rates rightly, but its differences are about as far off as the measured ones are large. Against 19 etch rates of Si, Ge and their compounds, each taken as one site's barrier, it's 27 kJ/mol (30%) off, and orders only 16 of 21 clear pairs rightly, so it doesn't predict selectivities. Its 22 activation energies are 30 kJ/mol (51%) too low on average. No molecule tested an oxidation, fluoride's attack on Si, or any bond of Si or Ge but Si–O, and nothing tested HfO₂, ZrO₂, a low-k film or any III–V compound but AlN. Water's own path also runs in such a bath, so a barrier above water's doesn't mean that this etchant slows the step. In our own tests, three new searches in place of the one, with an earlier and less thorough way of following them up, moved 102 barriers by 4 kJ/mol (6%) on average, 13 of them by over 10, and by at most 26. Converging and vibrating the structures again in a triple-zeta basis on every atom moved 21 smaller cases' barriers by 1.2 kJ/mol (1.4%) on average, and by at most 4. The forces leave out the grid's response. Adding it, on a finer grid, moved 34 structures' free energies by 0.3 kJ/mol on average (0.4% of a typical barrier), and by at most 3.", "separate_reactants": {"about": "The zero of every level is the cluster alone at 1 mol/L, and the etchant together with its waters at 1 mol/L, each in the continuum.", "cluster": {"centre": "Si2", "centre's_charge": 2.04, "centre's_neighbours": [{"atoms": "Si2–C5", "group": "CH₂(Si), which leaves", "length_ang": 1.812, "bond_order": 0.83, "charge": -1.17}, {"atoms": "Si2–F1", "group": "F", "length_ang": 1.598, "bond_order": 0.65, "charge": -0.57, "hydrogen_bonds_accepted": 0, "angle_from_the_leaving_atom": 113}, {"atoms": "Si2–F3", "group": "F", "length_ang": 1.598, "bond_order": 0.65, "charge": -0.57, "hydrogen_bonds_accepted": 0, "angle_from_the_leaving_atom": 113}, {"atoms": "Si2–F4", "group": "F", "length_ang": 1.598, "bond_order": 0.66, "charge": -0.57, "hydrogen_bonds_accepted": 0, "angle_from_the_leaving_atom": 114}], "highest_filled_eV": -11.621, "lowest_empty_eV": 0.844}, "etchant_with_its_waters": {"molecules": "NH₃ + 4 H₂O", "highest_filled_eV": -10.638, "imaginary_modes_counted_as_real_per_cm": ["34i"]}}, "mechanism": "associative: the centre takes a new group, and the bond breaks afterwards", "lowest_path_found": [{"point": "the reactants' complex", "molecules": "Si₂CH₅F₃ + NH₃ + 4 H₂O", "free_energy_at_25_C_kJ_per_mol": {"ωB97M-V": 31.2, "PBE0-D3(BJ)": 31.3, "r²SCAN-D4": 29.5, "LC-ωPBE-D3(BJ)": 31.5, "ωB97M-V in C-PCM": 39.5}, "energy_without_thermal_terms_by_ωB97M-V_kJ_per_mol": -25.2, "centre": "Si2", "centre's_charge": 2.02, "centre's_neighbours": [{"atoms": "Si2–C5", "group": "CH₂(Si), which leaves", "length_ang": 1.81, "bond_order": 0.83, "charge": -1.16}, {"atoms": "Si2–F1", "group": "F", "length_ang": 1.597, "bond_order": 0.65, "charge": -0.57, "hydrogen_bonds_accepted": 0, "angle_from_the_leaving_atom": 114}, {"atoms": "Si2–F3", "group": "F", "length_ang": 1.601, "bond_order": 0.65, "charge": -0.57, "hydrogen_bonds_accepted": 0, "angle_from_the_leaving_atom": 112}, {"atoms": "Si2–F4", "group": "F", "length_ang": 1.596, "bond_order": 0.66, "charge": -0.57, "hydrogen_bonds_accepted": 0, "angle_from_the_leaving_atom": 114}]}, {"point": "saddle 1", "what": "Between the two ends of its descents, Si2–O10 forms and H24 moves from O10 to N8.", "unstable_mode_per_cm": "35i", "that_mode_mostly_changes": ["Si2–O10"], "free_energy_at_25_C_kJ_per_mol": {"ωB97M-V": 32.1, "PBE0-D3(BJ)": 33.4, "r²SCAN-D4": 30.5, "LC-ωPBE-D3(BJ)": 33.4, "ωB97M-V in C-PCM": 37.0}, "energy_without_thermal_terms_by_ωB97M-V_kJ_per_mol": -23.4, "centre": "Si2", "centre's_charge": 2.02, "centre's_neighbours": [{"atoms": "Si2–C5", "group": "CH₂(Si), which leaves", "length_ang": 1.812, "bond_order": 0.83, "charge": -1.16}, {"atoms": "Si2–F1", "group": "F", "length_ang": 1.604, "bond_order": 0.65, "charge": -0.58, "hydrogen_bonds_accepted": 0, "angle_from_the_leaving_atom": 111}, {"atoms": "Si2–F3", "group": "F", "length_ang": 1.597, "bond_order": 0.65, "charge": -0.57, "hydrogen_bonds_accepted": 0, "angle_from_the_leaving_atom": 115}, {"atoms": "Si2–F4", "group": "F", "length_ang": 1.596, "bond_order": 0.66, "charge": -0.57, "hydrogen_bonds_accepted": 0, "angle_from_the_leaving_atom": 115}, {"atoms": "Si2–O10", "group": "OH₂", "length_ang": 3.281, "bond_order": 0, "charge": -0.81, "hydrogen_bonds_accepted": 1, "angle_from_the_leaving_atom": 80}]}, {"point": "intermediate 1", "what": "an adduct", "molecules": "Si₂CH₆OF₃⁻ + NH₄⁺ + 3 H₂O", "free_energy_at_25_C_kJ_per_mol": {"ωB97M-V": -17.9, "PBE0-D3(BJ)": -14.3, "r²SCAN-D4": -21.5, "LC-ωPBE-D3(BJ)": -18.6, "ωB97M-V in C-PCM": -11.3}, "energy_without_thermal_terms_by_ωB97M-V_kJ_per_mol": -92.8, "centre": "Si2", "centre's_charge": 1.89, "centre's_neighbours": [{"atoms": "Si2–C5", "group": "CH₂(Si), which leaves", "length_ang": 1.865, "bond_order": 0.76, "charge": -1.12}, {"atoms": "Si2–F1", "group": "F", "length_ang": 1.759, "bond_order": 0.45, "charge": -0.63, "hydrogen_bonds_accepted": 1, "angle_from_the_leaving_atom": 92}, {"atoms": "Si2–F3", "group": "F", "length_ang": 1.647, "bond_order": 0.6, "charge": -0.6, "hydrogen_bonds_accepted": 0, "angle_from_the_leaving_atom": 120}, {"atoms": "Si2–F4", "group": "F", "length_ang": 1.734, "bond_order": 0.47, "charge": -0.62, "hydrogen_bonds_accepted": 1, "angle_from_the_leaving_atom": 93}, {"atoms": "Si2–O11", "group": "OH", "length_ang": 1.684, "bond_order": 0.69, "charge": -0.88, "hydrogen_bonds_accepted": 1, "angle_from_the_leaving_atom": 123}], "imaginary_modes_counted_as_real_per_cm": ["25i"]}, {"point": "saddle 2", "what": "Between the two ends of its descents, Si2–O10 forms, Si2–C5 breaks and H25 moves from O10 to C5.", "unstable_mode_per_cm": "1431i", "that_mode_mostly_changes": ["C5–H25", "O10–H25"], "free_energy_at_25_C_kJ_per_mol": {"ωB97M-V": 117.2, "PBE0-D3(BJ)": 116.2, "r²SCAN-D4": 100.4, "LC-ωPBE-D3(BJ)": 116.6, "ωB97M-V in C-PCM": 121.4}, "energy_without_thermal_terms_by_ωB97M-V_kJ_per_mol": 55.0, "centre": "Si2", "centre's_charge": 1.94, "centre's_neighbours": [{"atoms": "Si2–C5", "group": "CH₂(Si), which leaves", "length_ang": 2.236, "bond_order": 0.33, "charge": -1.1}, {"atoms": "Si2–F1", "group": "F", "length_ang": 1.707, "bond_order": 0.49, "charge": -0.62, "hydrogen_bonds_accepted": 1, "angle_from_the_leaving_atom": 87}, {"atoms": "Si2–F3", "group": "F", "length_ang": 1.677, "bond_order": 0.54, "charge": -0.63, "hydrogen_bonds_accepted": 0, "angle_from_the_leaving_atom": 88}, {"atoms": "Si2–F4", "group": "F", "length_ang": 1.69, "bond_order": 0.52, "charge": -0.65, "hydrogen_bonds_accepted": 0, "angle_from_the_leaving_atom": 89}, {"atoms": "Si2–O7", "group": "OH", "length_ang": 1.719, "bond_order": 0.62, "charge": -0.89, "hydrogen_bonds_accepted": 1, "angle_from_the_leaving_atom": 173}, {"atoms": "Si2–O10", "group": "OH₂", "length_ang": 1.855, "bond_order": 0.43, "charge": -0.82, "hydrogen_bonds_accepted": 0, "angle_from_the_leaving_atom": 77}], "other_changing_bonds": [{"atoms": "C5–H25", "length_ang": 1.462, "bond_order": 0.34}, {"atoms": "O10–H25", "length_ang": 1.178, "bond_order": 0.43}]}, {"point": "the products' complex", "molecules": "SiH₂O₂F₃⁻ + SiCH₆ + NH₄⁺ + 2 H₂O", "free_energy_at_25_C_kJ_per_mol": {"ωB97M-V": -113.8, "PBE0-D3(BJ)": -105.3, "r²SCAN-D4": -119.0, "LC-ωPBE-D3(BJ)": -114.5, "ωB97M-V in C-PCM": -111.8}, "energy_without_thermal_terms_by_ωB97M-V_kJ_per_mol": -181.8, "centre": "Si2", "centre's_charge": 2.0, "centre's_neighbours": [{"atoms": "Si2–C5", "group": "CH₃(Si), which leaves", "length_ang": 4.278, "bond_order": 0, "charge": -0.88}, {"atoms": "Si2–F1", "group": "F", "length_ang": 1.713, "bond_order": 0.5, "charge": -0.66, "hydrogen_bonds_accepted": 0}, {"atoms": "Si2–F3", "group": "F", "length_ang": 1.642, "bond_order": 0.59, "charge": -0.61, "hydrogen_bonds_accepted": 0}, {"atoms": "Si2–F4", "group": "F", "length_ang": 1.69, "bond_order": 0.5, "charge": -0.65, "hydrogen_bonds_accepted": 0}, {"atoms": "Si2–O7", "group": "OH", "length_ang": 1.675, "bond_order": 0.68, "charge": -0.88, "hydrogen_bonds_accepted": 1}, {"atoms": "Si2–O10", "group": "OH", "length_ang": 1.676, "bond_order": 0.68, "charge": -0.89, "hydrogen_bonds_accepted": 1}]}], "barrier": {"at_25_C_kJ_per_mol": {"ωB97M-V": 135.2, "PBE0-D3(BJ)": 130.5, "r²SCAN-D4": 121.9, "LC-ωPBE-D3(BJ)": 135.2, "ωB97M-V in C-PCM": 132.6}, "range_over_the_methods_kJ_per_mol": 13.3, "that_range_as_percent_of_ωB97M-V's_barrier": 10, "by_ωB97M-V_it_runs": "from intermediate 1 to saddle 2", "its_parts_by_ωB97M-V_kJ_per_mol": {"energy_in_a_vacuum": 219.3, "the_continuum": -71.6, "zero_point_energy": -14.0, "thermal_enthalpy": -2.0, "minus_T_times_entropy": 3.4}, "the_same_rise_by_the_structures'_B3LYP-D4_kJ_per_mol": 150.9}, "rates": [{"celsius": 25, "barrier_by_ωB97M-V_kJ_per_mol": 135.2, "log10_of_the_rate_per_second_with_1_mol_per_L_of_etchant": {"ωB97M-V": -10.9, "PBE0-D3(BJ)": -10.1, "r²SCAN-D4": -8.6, "LC-ωPBE-D3(BJ)": -10.9, "ωB97M-V in C-PCM": -10.4}, "log10_of_the_dilute_rate_constant_from_the_separate_reactants_by_ωB97M-V_L_per_mol_s": -7.7}, {"celsius": 80, "barrier_by_ωB97M-V_kJ_per_mol": 135.4, "log10_of_the_rate_per_second_with_1_mol_per_L_of_etchant": {"ωB97M-V": -7.2, "PBE0-D3(BJ)": -6.5, "r²SCAN-D4": -5.2, "LC-ωPBE-D3(BJ)": -7.2, "ωB97M-V in C-PCM": -6.8}}], "net_reaction": {"about": "That bond's reaction with the neutral reagent, between separate molecules in the continuum with no explicit water, each at 1 mol/L but for water, which is pure. Against eight measured equilibria, ωB97M-V's net reactions are 28 kJ/mol (109%) too favourable for the four in which HF replaces a borate's OH, and 6 (47%) off on average for the rest.", "smiles": "F[Si](F)(F)C[SiH3] + O >> C[SiH3] + O[Si](F)(F)F", "free_energy_at_25_C_kJ_per_mol": {"ωB97M-V": -81.6, "PBE0-D3(BJ)": -76.3, "r²SCAN-D4": -86.6, "LC-ωPBE-D3(BJ)": -75.0, "CCSD(T)": -84.2, "ωB97M-V in C-PCM": -88.9}, "energy_without_thermal_terms_by_ωB97M-V_kJ_per_mol": -67.6}, "other_saddles_or_held_points": {"about": "These are the structures' own B3LYP-D4 energies, with no thermal terms, above the reactants' complex. None is on the paths above.", "list": [{"between": ["intermediate 1", "an adduct"], "is_a_saddle": true, "energy_kJ_per_mol": -19.0, "changing_bonds_ang": ["Si–O 2.27"]}]}, "starts_in_the_search": 8359, "series": ["Si–CH₂SiH₃, with OH or F on the centre, in which what changes is the number of F groups on the centre", "SiF₃ bound to a bridging C, in which what changes is the group that leaves", "SiF–CH₂SiH₃, with F or CH₂SiH₃ on the centre, in which what changes is the number of CH₂SiH₃ groups on the centre", "SiF₃ bound to SiH₃ through a bridge, in which what changes is the bridge", "SiF₃–CH₂SiH₃ with each etchant"], "structures_ang": {"the separate cluster": ["F 0.192 -0.428 2.384", "Si 0.651 -1.024 0.973", "F -0.305 -2.278 0.713", "F 2.100 -1.648 1.229", "C 0.609 0.200 -0.362", "Si -1.062 0.958 -0.806", "H 1.299 1.018 -0.084", "H 1.024 -0.279 -1.268", "H -1.998 -0.102 -1.254", "H -1.639 1.645 0.375", "H -0.871 1.939 -1.900"], "the reactants' complex": ["F 0.666 2.943 -0.376", "Si -0.218 2.000 -1.314", "F -0.188 2.709 -2.749", "F -1.726 2.166 -0.815", "C 0.360 0.286 -1.382", "Si 2.160 -0.022 -1.851", "O 1.287 -1.694 1.474", "N -2.807 -1.243 -0.800", "O -1.408 -1.185 1.520", "O 2.086 0.864 2.091", "O -0.682 1.428 2.228", "H -0.279 -0.246 -2.110", "H 0.178 -0.173 -0.397", "H 3.065 0.615 -0.863", "H 2.442 0.548 -3.192", "H 2.412 -1.481 -1.879", "H -3.113 -0.301 -1.055", "H 2.533 1.233 1.314", "H -3.644 -1.830 -0.782", "H -2.228 -1.580 -1.573", "H 1.489 -2.343 2.164", "H 0.302 -1.590 1.495", "H -1.945 -1.231 0.657", "H 1.887 -0.074 1.849", "H 0.295 1.344 2.182", "H -1.000 0.530 1.985", "H -1.924 -1.672 2.179"], "saddle 1": ["F 2.774 2.428 -0.017", "Si 1.400 1.607 -0.119", "F 0.782 1.698 1.351", "F 0.483 2.511 -1.062", "C 1.685 -0.081 -0.712", "Si 2.772 -1.208 0.338", "O -1.493 -1.252 -2.171", "N -2.421 2.974 0.734", "O -0.940 -1.431 1.839", "O -1.673 0.459 -0.107", "O -0.645 -3.122 -0.322", "H 2.140 -0.004 -1.717", "H 0.705 -0.569 -0.835", "H 2.213 -1.329 1.707", "H 2.819 -2.552 -0.287", "H 4.148 -0.661 0.429", "H -1.582 -0.528 -1.498", "H -0.779 -0.962 -2.759", "H -2.226 3.662 0.003", "H -3.403 3.094 0.993", "H -1.868 3.253 1.548", "H -0.748 -2.081 1.120", "H -0.080 -1.242 2.243", "H -1.966 1.360 0.219", "H -1.448 -0.083 0.679", "H 0.244 -3.437 -0.542", "H -0.890 -2.503 -1.054"], "intermediate 1": ["F -0.633 -1.890 -0.410", "Si 0.218 -0.423 -0.876", "F 1.346 -0.775 0.272", "F 1.053 1.064 -1.188", "C 0.446 -1.026 -2.626", "Si -0.935 -0.517 -3.781", "O -0.443 2.064 1.854", "N 0.522 -0.199 3.189", "O -0.985 -2.381 2.230", "O 1.953 2.843 0.659", "O -1.106 0.490 -0.377", "H 1.384 -0.627 -3.045", "H 0.500 -2.126 -2.647", "H -1.042 0.963 -3.873", "H -2.246 -1.041 -3.314", "H -0.703 -1.040 -5.155", "H 0.390 2.479 1.534", "H -0.778 1.590 1.061", "H 0.479 -0.108 4.209", "H 0.164 0.680 2.734", "H 1.496 -0.353 2.908", "H -1.933 -2.312 2.424", "H -0.058 -1.016 2.880", "H 1.983 3.725 0.259", "H 1.705 2.239 -0.075", "H -0.913 -2.257 1.258", "H -1.865 -0.046 -0.104"], "saddle 2": ["F 0.008 -1.237 -0.274", "Si 1.488 -0.476 0.102", "F 2.275 -1.957 0.088", "F 2.898 0.315 0.594", "C 1.008 -0.836 2.256", "Si 0.044 -0.155 3.707", "O 1.710 -0.070 -1.554", "N -0.319 0.590 -3.247", "O -2.260 -0.814 -1.683", "O 0.564 1.060 0.579", "O -1.985 1.529 -0.250", "H 0.569 -1.833 2.097", "H 2.036 -0.956 2.632", "H -1.393 0.026 3.361", "H 0.104 -1.058 4.891", "H 0.568 1.171 4.136", "H 2.505 0.457 -1.713", "H -0.499 1.599 -3.232", "H -2.012 2.292 -0.847", "H -0.112 0.301 -4.208", "H 0.498 0.359 -2.610", "H -1.544 -1.212 -1.146", "H -2.965 -1.475 -1.747", "H -0.364 1.171 0.236", "H 0.594 0.363 1.528", "H -1.157 0.085 -2.898", "H -2.260 0.761 -0.799"], "the products' complex": ["F 1.956 -2.718 0.013", "Si 2.154 -1.017 0.053", "F 3.783 -1.222 0.032", "F 2.362 0.660 0.082", "C -2.065 -0.312 -0.014", "Si -1.958 -2.177 0.008", "O 1.385 -0.930 1.538", "N 0.235 1.626 -2.009", "O -0.311 2.959 0.391", "O 1.354 -0.857 -1.411", "O 0.144 1.296 2.508", "H -1.075 0.129 0.168", "H -2.434 0.047 -0.988", "H -1.103 -2.681 -1.099", "H -1.382 -2.666 1.288", "H -3.305 -2.791 -0.147", "H 1.068 -1.778 1.880", "H 0.895 2.170 -2.575", "H -0.701 0.996 2.876", "H 0.639 0.680 -1.816", "H 0.049 2.129 -1.105", "H 0.273 3.720 0.529", "H -0.145 2.364 1.168", "H 0.995 -1.679 -1.776", "H -2.750 0.047 0.771", "H -0.642 1.526 -2.530", "H 0.579 0.476 2.167"]}, "run_times": ["search by a learned potential (OrbMol-v2) plus a model of solvation (27 atoms): 908 s on 32 vCPUs (AMD EPYC).", "convergence of saddles, with the descents to their ends, by B3LYP-D4 in C-PCM water, in PySCF, 4 runs (27 atoms): 707 to 1,910 s each on 8 vCPUs (AMD EPYC).", "relaxation of the lowest candidates by B3LYP-D4 in C-PCM water, in PySCF, 3 runs (27 atoms): 425 to 514 s each on 8 vCPUs (AMD EPYC, Intel Xeon).", "vibrations by B3LYP-D4 in C-PCM water, in PySCF, 5 runs (27 atoms): 734 to 799 s each on 16 vCPUs (AMD EPYC, Intel Xeon).", "def2-TZVPD single points in PySCF, in four functionals in SMD water, and in ωB97M-V also in C-PCM and a vacuum, 11 runs (3 to 27 atoms): 18 to 886 s each on 4 vCPUs (AMD EPYC).", "search by a learned potential (OrbMol-v2) plus a model of solvation, 2 runs (11 to 16 atoms): 21 to 433 s each on 16 vCPUs (AMD EPYC).", "relaxation of the lowest candidates by B3LYP-D4 in C-PCM water, in PySCF, 5 runs (3 to 16 atoms): 16 to 155 s each on 4 vCPUs (AMD EPYC, Intel Xeon).", "vibrations by B3LYP-D4 in C-PCM water, in PySCF, 5 runs (3 to 16 atoms): 7 to 267 s each on 4 vCPUs (AMD EPYC, Intel Xeon).", "search by a learned potential (OrbMol-v2) plus a model of solvation, 3 runs (3 to 8 atoms): 10 to 93 s each on 4 vCPUs (AMD EPYC, Intel Xeon)."]}